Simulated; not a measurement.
{"formula": "Nb6MoFe", "space_group": "I4/mmm", "property": "electric field gradients and quadrupole couplings", "method": {"name": "r²SCAN", "program": "dft", "known_error": "In our tests on 74 crystals, none a known magnet or with a U, 83 quadrupole couplings lay typically 10% from the measured ones, but small ones can be far off, and in four salts with nearly degenerate d orbitals Fe's Mössbauer splittings were mostly 1.6 to 3 times too large."}, "notes": ["The gradients are for atoms at rest. Vzz is the tensor's principal value of largest size. A coupling is the size of eQVzz/h, for the isotope's tabulated quadrupole moment Q (Stone, IAEA, INDC(NDS)-0833, 2021). A site's number counts its element's sites in the structure's order.", "The gradients are those of the magnetic state, whose order, uneven filling of the orbitals or slight distortion can give a site a gradient or an asymmetry that the structure's symmetry forbids. Where it makes a site's atoms differ, the largest is given. An NQR line leaves out the hyperfine field of that order, which would split it.", "The remaining notes are on the crystal's structure and ground state.", "r²SCAN puts the magnetic metals Cr, Fe and Co too low in energy beside many of their compounds, so one that has been made can seem unstable, most of all where that element is among its competing phases.", "r²SCAN can give a metal moments that are too large, or that the real one lacks, and can choose the wrong order."], "caution": "Some of these results are doubtful; see the notes after them.", "structure": {"cell": {"a": 4.55, "c": 13.03}, "sites": [["Nb", "4e", 0, 0, 0.2489], ["Nb", "8g", 0, 0.5, 0.1197], ["Mo", "2a", 0, 0, 0], ["Fe", "2b", 0, 0, 0.5]], "relaxed_in": "r²SCAN", "starting_structure": "a calculated one from the Alexandria database"}, "values": {"sites": {"Nb1": {"Vzz_1e21_V_per_m2": 2.86, "asymmetry": 0.04, "Vzz_axis": "along c", "isotope": "93Nb", "quadrupole_coupling_size_MHz": 22.1, "highest_NQR_line_MHz": 3.68}, "Nb2": {"Vzz_1e21_V_per_m2": 0.9, "asymmetry": 0.64, "Vzz_axis": "along c", "isotope": "93Nb", "quadrupole_coupling_size_MHz": 6.97, "highest_NQR_line_MHz": 1.12}, "Mo": {"Vzz_1e21_V_per_m2": -8.61, "asymmetry": 0.02, "isotope": "95Mo", "quadrupole_coupling_size_MHz": 4.58, "highest_NQR_line_MHz": 1.37}, "Fe": {"Vzz_1e21_V_per_m2": -0.57, "asymmetry": 0.21}}}, "ground_state": {"method": "r²SCAN", "program": "dft", "energy_above_hull_meV_per_atom": 47, "magnetic_order": "antiferromagnetic"}, "notes_on_the_results": {"notes": ["At Nb1, a coarser mesh of k-points changes the gradient by 7%.", "At Nb2, a coarser mesh of k-points changes the gradient by 13%.", "By Löwdin's projections, Nb1's d orbitals hold 4.37 electrons, and dxy + dx²−y² − (dxz + dyz)/2 − dz² is 0.00, with z along the axis of Vzz; Nb2's d orbitals hold 4.33 electrons, and dxy + dx²−y² − (dxz + dyz)/2 − dz² is 0.00, with z along the axis of Vzz. These counts move charge from anions to cations, so they compare only between sites with like neighbours, and to about 0.03 electron. A positive imbalance makes Vzz more positive, but uneven p orbitals, which aren't counted, often outweigh it.", "At Mo and Fe, a coarser mesh of k-points may change the gradient by up to a quarter, or by 0.04 × 10²¹ V/m² where it is small."]}, "run_times": {"this_property": ["r²SCAN single point with electric field gradients, 2 runs (16 atoms, spin-polarised): 35 s (320 k-points) and 75 s (720 k-points) on 16 vCPUs (AMD EPYC).", "r²SCAN single point (16 atoms, 400 k-points, spin-polarised): 55 s on 16 vCPUs (AMD EPYC).", "Together these used 44 vCPU-minutes."]}}